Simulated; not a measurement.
{"formula": "HfPd2Au6", "space_group": "C2/m", "property": "optical response and colour of a metal", "method": {"name": "r²SCAN", "program": "dft", "known_error": "In our tests on 21 metals, its reflectance near 633 nm missed the measured one by 4 percentage points in the median, but by 19 to 28 in copper, TiN and AuAl₂, and in an earlier test by 38 in VN."}, "notes": ["The spectrum is that of independent particles, without local fields or spin–orbit coupling. The free electrons' damping isn't calculated, but taken as 0.1 eV. The transitions between bands are smeared by 0.1 eV, and their lifetimes, which would smooth peaks and dips, are left out.", "A reflectance is a flat surface's at normal incidence, and the colour is that of its mirror reflection in daylight. They and ε are means over polarisations. The film is free-standing and has that mean ε, and the sunlight is AM1.5G. The sphere is far smaller than the wavelength, and a value for a range is a mean over photon energy.", "r²SCAN puts the filled d bands of Au too high, so any transitions from them begin too low, in a true metal by some tenths of an eV.", "The lowest plasmon is taken as the first energy at which ε₁ rises through zero with an ε₂ under 2, or under 5 if that zero is sharp."], "values": {"unscreened_plasma_energy_of_free_electrons_eV": 4.61, "least_unscreened_plasma_energy_over_polarisations_eV": 4.46, "polarisation_of_plasmon_and_onset": "none, as they are those of the mean ε", "lowest_plasmon_eV": null, "interband_onset_eV": null, "reflectance_percent": {"450 nm": 54, "550 nm": 54, "633 nm": 54, "650 nm": 55}, "permittivity_at_633_nm": {"ε1": -0.57, "ε2": 19}, "interband_ε2": {"0.5 eV": 73, "0.75 eV": 43, "1 eV": 32, "1.25 eV": 27, "1.5 eV": 26, "2 eV": 19, "3 eV": 15, "5 eV": 6.6}, "plasmonic_quality_−ε1/ε2_at_633_nm": 0.03, "colour_CIELAB": {"L*": 78, "a*": 0, "b*": 0, "C*": 0}, "sunlight_absorbed_by_an_opaque_piece_percent": 40, "daylight_through_a_10_nm_film_percent": 23, "width_of_hyperbolic_range_eV": 0.0, "absorption_of_a_small_sphere_in_water_um2_per_um3": {"400 to 700 nm": 15, "700 to 1350 nm": 5.3}, "mean_interband_ε2_from_800_to_2500_nm": 37}, "structure": {"cell": {"a": 12.484, "b": 3.978, "c": 6.557, "beta": 108.73}, "sites": [["Hf", "2a", 0, 0, 0], ["Pd", "4i", 0.4495, 0, 0.6793], ["Au", "4i", 0.1087, 0, 0.6696], ["Au", "4i", 0.2205, 0, 0.3366], ["Au", "4i", 0.3356, 0, 0.992]], "relaxed_in": "r²SCAN", "starting_structure": "a calculated one from the Alexandria database"}, "ground_state": {"method": "r²SCAN", "program": "dft", "energy_above_hull_meV_per_atom": 10, "magnetic_order": "none"}, "notes_on_the_results": {"notes": ["The free electrons' plasma energy is 4.61 eV (4.8 perpendicular to the ab plane, 4.5 along b and 4.5 along a). The mean ε₁ first rises through zero at 2.03 eV, but with an ε₂ of 19 that is too damped to count as a plasmon. The mean ε has no plasmon up to 24 eV.", "The mean ε₂ of the transitions between bands is already over 1 at 0.3 eV, the lowest energy that is looked at, so no onset is given.", "At 633 nm, by axis, ε is −3.2 + 19i along b, −1.8 + 18i perpendicular to the bc plane and 3.2 + 20i along c. Depending on the polarisation, the reflectance runs from 52 to 56%, a contrast of 4 points.", "The absorption of a small sphere of it in water has no strong, clear peak between 0.5 and 5 eV, but rises to 76 μm² per μm³ by 5 eV. The sphere's plasmon needs ε₁ near −3.5 and a small ε₂.", "From 1.61 eV to 2.53 eV, ε₁ is negative for one polarisation and positive for another, and that is the widest of several such stretches. But to count as hyperbolic it has to be larger in size than ε₂ in both, and no such range is 0.05 eV wide. Within that stretch it comes nearest at 1.97 eV, where ε is −3.1 + 19i along b and 3.4 + 20i along c."]}, "run_times": {"this_property": ["r²SCAN single point with independent-particle optics (9 atoms, 432 k-points, 150 bands, k·p interpolation between the k-points): 3.1 min on 4 vCPUs (AMD EPYC)."]}}